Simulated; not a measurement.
{"formula": "Mg11Mn2O13", "space_group": "Immm", "property": "altermagnetism and spin splitting", "method": {"name": "r²SCAN+U (U = 1.7 eV on Mn)", "program": "dft", "known_error": "Its classing of a given order agreed with a second analysis for all 137 antiferromagnets in our tests, so it is as sure as the calculated order and structure."}, "notes": ["The remaining notes are on the crystal's structure and ground state.", "In our tests on oxides of divalent Mn or Ni, the gap in r²SCAN with a U was mostly too narrow, by up to 1.8 eV.", "r²SCAN+U can choose the wrong magnetic order, or give one to a crystal that really has none."], "structure": {"cell": {"a": 2.995, "b": 4.248, "c": 39.133}, "sites": [["Mg", "2a", 0, 0, 0], ["Mg", "4i", 0, 0, 0.0755], ["Mg", "4i", 0, 0, 0.2314], ["Mg", "4i", 0, 0, 0.3072], ["Mg", "4i", 0, 0, 0.3861], ["Mg", "4i", 0, 0, 0.4621], ["Mn", "4i", 0, 0, 0.1534], ["O", "2d", 0.5, 0, 0.5], ["O", "4j", 0.5, 0, 0.0377], ["O", "4j", 0.5, 0, 0.1123], ["O", "4j", 0.5, 0, 0.1946], ["O", "4j", 0.5, 0, 0.2695], ["O", "4j", 0.5, 0, 0.3467], ["O", "4j", 0.5, 0, 0.4239]], "relaxed_in": "r²SCAN+U (U = 1.7 eV on Mn)", "starting_structure": "a calculated one from the Materials Project"}, "values": {"is_altermagnet": false, "largest_spin_moment_within_a_sphere_μB": 4.15}, "ground_state": {"method": "r²SCAN+U", "program": "dft", "energy_above_hull_meV_per_atom": 13, "magnetic_order": "antiferromagnetic"}, "notes_on_the_results": {"notes": ["In the calculated order, spins are opposed in all of the Mn–Mn pairs at 3.00 Å and in all at 4.25 Å. The real crystal's pattern can be another.", "It isn't an altermagnet, since a translation takes one spin's atoms to the other's, which makes the two spins' bands the same at every k-point. None of the orders that were searched is one."]}}